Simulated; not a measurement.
{"formula": "Rb2PoBr2Cl4", "space_group": "I4/m", "property": "effective masses", "method": {"name": "r²SCAN+rVV10 without spin–orbit coupling or phonons, as the bare bands' conductivity masses, averaged over each edge's carriers at 300 K", "program": "The DFT code and BoltzTraP2 26.3.1", "known_error": "Without spin–orbit coupling, masses in compounds of Tl, Pb, Bi, Po or At can be far off, and in our tests on two lead chalcogenides were about four times the measured ones or more."}, "notes": ["A carrier's mass is the harmonic mean over directions.", "The distance to the next band is the least at one k-point, among the states within 0.1 eV of the edge.", "Spin–orbit coupling on its heavy atoms can change the masses markedly.", "Coordinates of k are in the reciprocal axes of the conventional cell.", "The remaining notes are on the crystal's structure and ground state.", "Nearly all the compounds of Po from which the hull is built are copies of like elements' compounds, so a missing competing phase is likelier than usual.", "Without spin–orbit coupling, the gap in r²SCAN+rVV10 of a compound of Pb, Bi or Po can be far wider than the real one, as it is in PbTe and Bi₂Te₃.", "With spin–orbit coupling a gap in r²SCAN+rVV10 is usually too narrow, so it needn't be nearer the real one than the gap without."], "caution": "Some of these results are doubtful; see the notes after them.", "structure": {"cell": {"a": 7.284, "c": 10.787}, "sites": [["Rb", "4d", 0, 0.5, 0.25], ["Po", "2a", 0, 0, 0], ["Br", "4e", 0, 0, 0.2563], ["Cl", "8h", 0.2018, 0.2955, 0]], "relaxed_in": "r²SCAN+rVV10", "starting_structure": "a guess, made by putting other elements into another crystal's structure, with its cell estimated from like compounds, by learned potentials and a fit to DFT's volumes"}, "values": {"electron_mass_mₑ": 0.73, "electron_masses_by_direction_mₑ": {"in the ab plane": 0.93, "along c": 0.51}, "electron_density_of_states_mass_mₑ": 1.9, "effective_density_of_conduction_states_at_300_K_per_cm3": 6.8e+19, "conduction_bottom_at": "zone-boundary point k = (0.5, 0, 0.5)", "distance_to_the_next_conduction_band_eV": 0.67, "hole_mass_mₑ": 1.8, "hole_masses_by_direction_mₑ": {"in the ab plane": 3.2, "along c": 0.92}, "hole_density_of_states_mass_mₑ": 2.1, "effective_density_of_valence_states_at_300_K_per_cm3": 7.7e+19, "valence_top_at": "zone-boundary point k = (0, 0, 1)", "distance_to_the_next_valence_band_eV": 0.6}, "ground_state": {"method": "r²SCAN+rVV10", "program": "dft", "energy_above_hull_meV_per_atom": 0, "magnetic_order": "none"}, "notes_on_the_results": {"notes": ["With spin–orbit coupling the conduction bottom is at Γ, so the electrons' masses may differ from these."]}, "run_times": {"this_property": ["r²SCAN+rVV10 single point with band energies (9 atoms, 4×4×4 k-mesh, bands at 34 k-points): 30 s on 4 vCPUs (Intel Xeon).", "r²SCAN+rVV10 single point with band energies, 4 runs (9 atoms, 4×4×4 k-mesh): from 21 s to 35 s (both of those: bands at 320 k-points) on 16 vCPUs (Intel Xeon), summing to 1.9 min.", "BoltzTraP2, band interpolation and Boltzmann transport (9 atoms, 5 bands, 492 irreducible k-points): 4 s on 4 vCPUs (AMD EPYC).", "Together these used 32 vCPU-minutes."]}}